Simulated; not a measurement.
{"material": "amorphous LaPO₄ on 4H-SiC", "family": "amorphous insulators on GaN and silicon carbide", "design": {"channel": "4H-SiC", "host": "La", "guest": "P", "share": 0.5, "nitrogen": 0}, "what": "one periodic stack of amorphous LaPO₄ and 4H-SiC(0001), with two interfaces", "formula": "La16C120H24O76P16Si120", "method": "Quenched from the melt with the learned potential PET-MAD, and partly relaxed in r²SCAN with the channel's inner planes held. The barriers use this stack's line-up, HSE06 edges for the channel, and dielectric-dependent PBE0 edges for the vibrating glass. The channel is two mirrored halves, whose backs are capped with hydrogen and face each other across a gap.", "check_against_measurements": {"summary": "Barriers for holes were compared with 18 photoemission values from three groups, mostly of simple oxides on GaN. A change of insulator within one group's values was 0.63 eV off, against 1.03 eV for predicting no change, but among the metal oxides alone it was hardly better than predicting no change. Barriers for electrons failed the same check (1.6 eV off, no better than no change), and oxynitrides, the interface's own dipole and the other properties are unchecked.", "properties": {"barrier for holes": {"bar": "missed, with an error in a change of 0.63 eV, where 0.5 was allowed and predicting no change gives 1.03", "least_change_taken_as_resolved": "0.65 eV"}}, "failed": {"barrier for electrons": "an error in a change of 1.63 eV, against a bar of 0.50 and 1.60 for predicting no change"}}, "known_limit": "Against 12 measured cases on GaN and SiC, ten of this method's conduction edges were within about 0.8 eV, as often high as low. MgO's was about 3 eV too low, and that of an oxide of Al and Ti 1.5 eV too high. So a change in the barrier for electrons between insulators was no better than predicting none.", "caveats": ["By our own rule, a cell is partly crystallised if its cations' strongest Bragg peak is over half a perfect crystal's. Glassy ones have 0.15 to 0.4 of it, and some lie between.", "The hybrid's gaps of these glasses can miss those of real films by about 2 eV either way. Silica's is 9.9 eV against a measured 8.9 (Afanas'ev and Stesmans, 2000), and MgO's barriers on GaN are 2.3 eV for holes and 0.1 for electrons, against a measured 1.2 and 2.8 (Supardan and colleagues, 2019)."], "quench_ps": 13.8, "partly_crystallised": false, "strongest_bragg_peak_of_the_cations": 0.245, "barriers_ev": {"electrons": 2.763, "holes": 1.595}, "r2scan_gap_at_one_k_point_ev": 0.056, "largest_force_left_ev_angstrom": 0.219, "structure_from_learned_potential": {"lattice_angstrom": [[9.228, 5.328, 0.0], [-9.228, 5.328, 0.0], [0.0, 0.0, 45.778]], "sites_fractional": [["Si", 0.0024, 0.5049, 0.5962], ["Si", 0.1613, 0.8323, 0.5955], ["Si", 0.0013, 0.0014, 0.6011], ["Si", 0.1679, 0.3358, 0.6014], ["Si", 0.3363, 0.675, 0.5994], ["Si", 0.3347, 0.1679, 0.6003], ["Si", 0.5038, 0.5015, 0.5999], ["Si", 0.6715, 0.835, 0.5987], ["Si", 0.4978, 0.9937, 0.5975], ["Si", 0.6633, 0.3263, 0.5984], ["Si", 0.8327, 0.666, 0.5968], ["Si", 0.8345, 0.1722, 0.5975], ["C", 0.1687, 0.669, 0.5835], ["C", 0.3317, 0.9989, 0.5852], ["C", 0.1679, 0.1695, 0.5865], ["C", 0.3342, 0.5033, 0.5873], ["C", 0.5026, 0.8321, 0.584], ["C", 0.501, 0.3329, 0.5854], ["C", 0.6681, 0.6666, 0.5846], ["C", 0.8373, 0.0057, 0.5855], ["C", 0.6641, 0.1631, 0.5844], ["C", 0.8305, 0.4964, 0.5846], ["C", 0.9968, 0.8344, 0.5837], ["C", 0.0037, 0.3376, 0.5853], ["Si", 0.1675, 0.6671, 0.5428], ["Si", 0.333, 0.0001, 0.5436], ["Si", 0.1667, 0.1675, 0.5447], ["Si", 0.3333, 0.5004, 0.5447], ["Si", 0.5004, 0.8327, 0.5434], ["Si", 0.5001, 0.3332, 0.5441], ["Si", 0.6668, 0.6665, 0.5436], ["Si", 0.8344, 0.0011, 0.5441], ["Si", 0.6659, 0.1657, 0.5433], ["Si", 0.8321, 0.499, 0.5432], ["Si", 0.999, 0.8341, 0.5431], ["Si", 0.0014, 0.3339, 0.5436], ["C", 0.1667, 0.5, 0.53], ["C", 0.3333, 0.8333, 0.53], ["C", 0.1667, 1.0, 0.53], ["C", 0.3333, 0.3333, 0.53], ["C", 0.5, 0.6667, 0.53], ["C", 0.5, 0.1667, 0.53], ["C", 0.6667, 0.5, 0.53], ["C", 0.8333, 0.8333, 0.53], ["C", 0.6667, 1.0, 0.53], ["C", 0.8333, 0.3333, 0.53], ["C", 0.0, 0.6667, 0.53], ["C", 0.0, 0.1667, 0.53], ["Si", 0.1667, 0.5, 0.4886], ["Si", 0.3333, 0.8333, 0.4886], ["Si", 0.1667, 1.0, 0.4886], ["Si", 0.3333, 0.3333, 0.4886], ["Si", 0.5, 0.6667, 0.4886], ["Si", 0.5, 0.1667, 0.4886], ["Si", 0.6667, 0.5, 0.4886], ["Si", 0.8333, 0.8333, 0.4886], ["Si", 0.6667, 1.0, 0.4886], ["Si", 0.8333, 0.3333, 0.4886], ["Si", 0.0, 0.6667, 0.4886], ["Si", 0.0, 0.1667, 0.4886], ["C", 0.1667, 0.6667, 0.4749], ["C", 0.3333, 0.0, 0.4749], ["C", 0.1667, 0.1667, 0.4749], ["C", 0.3333, 0.5, 0.4749], ["C", 0.5, 0.8333, 0.4749], ["C", 0.5, 0.3333, 0.4749], ["C", 0.6667, 0.6667, 0.4749], ["C", 0.8333, 0.0, 0.4749], ["C", 0.6667, 0.1667, 0.4749], ["C", 0.8333, 0.5, 0.4749], ["C", 0.0, 0.8333, 0.4749], ["C", 0.0, 0.3333, 0.4749], ["Si", 0.1667, 0.6667, 0.4336], ["Si", 0.3333, 0.0, 0.4336], ["Si", 0.1667, 0.1667, 0.4336], ["Si", 0.3333, 0.5, 0.4336], ["Si", 0.5, 0.8333, 0.4336], ["Si", 0.5, 0.3333, 0.4336], ["Si", 0.6667, 0.6667, 0.4336], ["Si", 0.8333, 0.0, 0.4336], ["Si", 0.6667, 0.1667, 0.4336], ["Si", 0.8333, 0.5, 0.4336], ["Si", 0.0, 0.8333, 0.4336], ["Si", 0.0, 0.3333, 0.4336], ["C", 1.0, 0.5, 0.42], ["C", 0.1667, 0.8333, 0.42], ["C", 0.0, 0.0, 0.42], ["C", 0.1667, 0.3333, 0.42], ["C", 0.3333, 0.6667, 0.42], ["C", 0.3333, 0.1667, 0.42], ["C", 0.5, 0.5, 0.42], ["C", 0.6667, 0.8333, 0.42], ["C", 0.5, 1.0, 0.42], ["C", 0.6667, 0.3333, 0.42], ["C", 0.8333, 0.6667, 0.42], ["C", 0.8333, 0.1667, 0.42], ["Si", 1.0, 0.5, 0.3786], ["Si", 0.1667, 0.8333, 0.3786], ["Si", 0.0, 0.0, 0.3786], ["Si", 0.1667, 0.3333, 0.3786], ["Si", 0.3333, 0.6667, 0.3786], ["Si", 0.3333, 0.1667, 0.3786], ["Si", 0.5, 0.5, 0.3786], ["Si", 0.6667, 0.8333, 0.3786], ["Si", 0.5, 1.0, 0.3786], ["Si", 0.6667, 0.3333, 0.3786], ["Si", 0.8333, 0.6667, 0.3786], ["Si", 0.8333, 0.1667, 0.3786], ["C", 0.1667, 0.6667, 0.3648], ["C", 0.3333, 0.0, 0.3648], ["C", 0.1667, 0.1667, 0.3648], ["C", 0.3333, 0.5, 0.3648], ["C", 0.5, 0.8333, 0.3648], ["C", 0.5, 0.3333, 0.3648], ["C", 0.6667, 0.6667, 0.3648], ["C", 0.8333, 0.0, 0.3648], ["C", 0.6667, 0.1667, 0.3648], ["C", 0.8333, 0.5, 0.3648], ["C", 0.0, 0.8333, 0.3648], ["C", 0.0, 0.3333, 0.3648], ["H", 0.1667, 0.6667, 0.3415], ["H", 0.3333, 0.0, 0.3415], ["H", 0.1667, 0.1667, 0.3415], ["H", 0.3333, 0.5, 0.3415], ["H", 0.5, 0.8333, 0.3415], ["H", 0.5, 0.3333, 0.3415], ["H", 0.6667, 0.6667, 0.3415], ["H", 0.8333, 0.0, 0.3415], ["H", 0.6667, 0.1667, 0.3415], ["H", 0.8333, 0.5, 0.3415], ["H", 0.0, 0.8333, 0.3415], ["H", 0.0, 0.3333, 0.3415], ["Si", 0.9969, 0.5014, 0.0007], ["Si", 0.1688, 0.8387, 0.998], ["Si", 0.9982, 0.0028, 0.002], ["Si", 0.1642, 0.3322, 0.9987], ["Si", 0.3347, 0.6691, 0.9983], ["Si", 0.3299, 0.1669, 0.9983], ["Si", 0.5014, 0.501, 0.9995], ["Si", 0.6698, 0.8377, 0.9979], ["Si", 0.5002, 0.0052, 0.9997], ["Si", 0.6668, 0.3365, 0.0017], ["Si", 0.8345, 0.6683, 0.0016], ["Si", 0.8318, 0.1696, 0.9985], ["C", 0.1665, 0.6688, 0.0123], ["C", 0.3324, 0.002, 0.0137], ["C", 0.1665, 0.169, 0.0144], ["C", 0.3331, 0.5016, 0.0129], ["C", 0.5018, 0.8357, 0.0125], ["C", 0.4987, 0.3332, 0.0135], ["C", 0.6683, 0.6707, 0.0131], ["C", 0.8302, 0.0028, 0.0138], ["C", 0.6671, 0.1704, 0.0139], ["C", 0.833, 0.5021, 0.0155], ["C", 0.0008, 0.8341, 0.0139], ["C", 0.999, 0.3358, 0.0131], ["Si", 0.167, 0.6672, 0.0542], ["Si", 0.3328, 0.0004, 0.0545], ["Si", 0.1672, 0.1676, 0.0549], ["Si", 0.333, 0.5002, 0.0542], ["Si", 0.5006, 0.8335, 0.0542], ["Si", 0.4991, 0.3326, 0.0547], ["Si", 0.6669, 0.6679, 0.0547], ["Si", 0.8319, 0.0004, 0.0548], ["Si", 0.6667, 0.1671, 0.0549], ["Si", 0.8334, 0.5002, 0.0559], ["Si", 0.0007, 0.8334, 0.055], ["Si", 0.9999, 0.3336, 0.0545], ["C", 0.1667, 0.5, 0.0686], ["C", 0.3333, 0.8333, 0.0686], ["C", 0.1667, 1.0, 0.0686], ["C", 0.3333, 0.3333, 0.0686], ["C", 0.5, 0.6667, 0.0686], ["C", 0.5, 0.1667, 0.0686], ["C", 0.6667, 0.5, 0.0686], ["C", 0.8333, 0.8333, 0.0686], ["C", 0.6667, 1.0, 0.0686], ["C", 0.8333, 0.3333, 0.0686], ["C", 0.0, 0.6667, 0.0686], ["C", 0.0, 0.1667, 0.0686], ["Si", 0.1667, 0.5, 0.11], ["Si", 0.3333, 0.8333, 0.11], ["Si", 0.1667, 1.0, 0.11], ["Si", 0.3333, 0.3333, 0.11], ["Si", 0.5, 0.6667, 0.11], ["Si", 0.5, 0.1667, 0.11], ["Si", 0.6667, 0.5, 0.11], ["Si", 0.8333, 0.8333, 0.11], ["Si", 0.6667, 1.0, 0.11], ["Si", 0.8333, 0.3333, 0.11], ["Si", 0.0, 0.6667, 0.11], ["Si", 0.0, 0.1667, 0.11], ["C", 0.1667, 0.6667, 0.1238], ["C", 0.3333, 0.0, 0.1238], ["C", 0.1667, 0.1667, 0.1238], ["C", 0.3333, 0.5, 0.1238], ["C", 0.5, 0.8333, 0.1238], ["C", 0.5, 0.3333, 0.1238], ["C", 0.6667, 0.6667, 0.1238], ["C", 0.8333, 0.0, 0.1238], ["C", 0.6667, 0.1667, 0.1238], ["C", 0.8333, 0.5, 0.1238], ["C", 0.0, 0.8333, 0.1238], ["C", 0.0, 0.3333, 0.1238], ["Si", 0.1667, 0.6667, 0.165], ["Si", 0.3333, 0.0, 0.165], ["Si", 0.1667, 0.1667, 0.165], ["Si", 0.3333, 0.5, 0.165], ["Si", 0.5, 0.8333, 0.165], ["Si", 0.5, 0.3333, 0.165], ["Si", 0.6667, 0.6667, 0.165], ["Si", 0.8333, 0.0, 0.165], ["Si", 0.6667, 0.1667, 0.165], ["Si", 0.8333, 0.5, 0.165], ["Si", 0.0, 0.8333, 0.165], ["Si", 0.0, 0.3333, 0.165], ["C", 1.0, 0.5, 0.1786], ["C", 0.1667, 0.8333, 0.1786], ["C", 0.0, 0.0, 0.1786], ["C", 0.1667, 0.3333, 0.1786], ["C", 0.3333, 0.6667, 0.1786], ["C", 0.3333, 0.1667, 0.1786], ["C", 0.5, 0.5, 0.1786], ["C", 0.6667, 0.8333, 0.1786], ["C", 0.5, 1.0, 0.1786], ["C", 0.6667, 0.3333, 0.1786], ["C", 0.8333, 0.6667, 0.1786], ["C", 0.8333, 0.1667, 0.1786], ["Si", 1.0, 0.5, 0.22], ["Si", 0.1667, 0.8333, 0.22], ["Si", 0.0, 0.0, 0.22], ["Si", 0.1667, 0.3333, 0.22], ["Si", 0.3333, 0.6667, 0.22], ["Si", 0.3333, 0.1667, 0.22], ["Si", 0.5, 0.5, 0.22], ["Si", 0.6667, 0.8333, 0.22], ["Si", 0.5, 1.0, 0.22], ["Si", 0.6667, 0.3333, 0.22], ["Si", 0.8333, 0.6667, 0.22], ["Si", 0.8333, 0.1667, 0.22], ["C", 0.1667, 0.6667, 0.2338], ["C", 0.3333, 0.0, 0.2338], ["C", 0.1667, 0.1667, 0.2338], ["C", 0.3333, 0.5, 0.2338], ["C", 0.5, 0.8333, 0.2338], ["C", 0.5, 0.3333, 0.2338], ["C", 0.6667, 0.6667, 0.2338], ["C", 0.8333, 0.0, 0.2338], ["C", 0.6667, 0.1667, 0.2338], ["C", 0.8333, 0.5, 0.2338], ["C", 0.0, 0.8333, 0.2338], ["C", 0.0, 0.3333, 0.2338], ["H", 0.1667, 0.6667, 0.2572], ["H", 0.3333, 0.0, 0.2572], ["H", 0.1667, 0.1667, 0.2572], ["H", 0.3333, 0.5, 0.2572], ["H", 0.5, 0.8333, 0.2572], ["H", 0.5, 0.3333, 0.2572], ["H", 0.6667, 0.6667, 0.2572], ["H", 0.8333, 0.0, 0.2572], ["H", 0.6667, 0.1667, 0.2572], ["H", 0.8333, 0.5, 0.2572], ["H", 0.0, 0.8333, 0.2572], ["H", 0.0, 0.3333, 0.2572], ["O", 0.8146, 0.4979, 0.9197], ["O", 0.8055, 0.8631, 0.8072], ["O", 0.6798, 0.3876, 0.7991], ["La", 0.9727, 0.5009, 0.7147], ["P", 0.3646, 0.7166, 0.7607], ["P", 0.9978, 0.6667, 0.6455], ["O", 0.5107, 0.8249, 0.6755], ["O", 0.7411, 0.2296, 0.7328], ["La", 0.8347, 0.6514, 0.7842], ["La", 0.1027, 0.7896, 0.8502], ["P", 0.7511, 0.2469, 0.6558], ["O", 0.4259, 0.7024, 0.789], ["O", 0.5097, 0.5021, 0.9648], ["O", 0.501, 0.2224, 0.8593], ["O", 0.3456, 0.8452, 0.7575], ["O", 0.2472, 0.0503, 0.8369], ["O", 0.692, 0.3666, 0.9653], ["O", 0.0086, 0.5378, 0.6322], ["O", 0.6338, 0.8512, 0.8474], ["P", 0.4119, 0.8477, 0.6565], ["P", 0.1546, 0.5879, 0.8939], ["O", 0.5278, 0.2442, 0.7544], ["O", 0.7013, 0.9013, 0.7301], ["La", 0.8324, 0.0693, 0.7699], ["La", 0.8997, 0.373, 0.8344], ["La", 0.5409, 0.4414, 0.6792], ["O", 0.8407, 0.2078, 0.6331], ["O", 0.6777, 0.836, 0.9614], ["O", 0.9537, 0.901, 0.7014], ["O", 0.8272, 0.1745, 0.9636], ["O", 0.5018, 0.0126, 0.9649], ["O", 0.1413, 0.4769, 0.8061], ["P", 0.2776, 0.3002, 0.8744], ["P", 0.7002, 0.851, 0.9266], ["La", 0.1281, 0.0181, 0.9325], ["O", 0.1594, 0.3457, 0.6373], ["O", 0.623, 0.6724, 0.7019], ["O", 0.7235, 0.4514, 0.7248], ["P", 0.1461, 0.3252, 0.6726], ["La", 0.5841, 0.0427, 0.8437], ["O", 0.174, 0.2363, 0.901], ["O", 0.9876, 0.9953, 0.9675], ["O", 0.1736, 0.8474, 0.9626], ["O", 0.8547, 0.6566, 0.6335], ["O", 0.449, 0.6963, 0.7345], ["O", 0.7889, 0.222, 0.873], ["O", 0.5067, 0.113, 0.7995], ["O", 0.8594, 0.9519, 0.9181], ["O", 0.2188, 0.3496, 0.85], ["P", 0.0171, 0.8868, 0.7303], ["O", 0.9637, 0.5014, 0.9641], ["O", 0.5281, 0.2297, 0.7018], ["O", 0.3082, 0.8799, 0.6723], ["O", 0.6194, 0.9286, 0.9157], ["O", 0.0152, 0.1795, 0.6797], ["O", 0.6264, 0.6289, 0.8324], ["La", 0.7771, 0.952, 0.6751], ["O", 0.1266, 0.7105, 0.903], ["O", 0.0803, 0.4502, 0.9117], ["O", 0.6553, 0.6729, 0.7567], ["O", 0.3168, 0.162, 0.9632], ["P", 0.0844, 0.457, 0.7753], ["O", 0.638, 0.6989, 0.9141], ["O", 0.9772, 0.9465, 0.7575], ["La", 0.8873, 0.1994, 0.9166], ["O", 0.6835, 0.8341, 0.633], ["O", 0.3317, 0.7086, 0.6347], ["O", 0.1583, 0.3281, 0.9636], ["P", 0.8261, 0.5031, 0.9521], ["O", 0.9625, 0.4928, 0.7728], ["O", 0.3978, 0.2697, 0.7948], ["O", 0.0062, 0.6783, 0.6776], ["O", 0.3411, 0.165, 0.6351], ["O", 0.0379, 0.312, 0.7609], ["La", 0.3731, 0.8681, 0.9297], ["O", 0.7832, 0.146, 0.81], ["O", 0.3216, 0.6492, 0.8966], ["O", 0.2098, 0.5735, 0.754], ["O", 0.0697, 0.7958, 0.8016], ["O", 0.5186, 0.5017, 0.6345], ["O", 0.1257, 0.8073, 0.6315], ["O", 0.6741, 0.1141, 0.6737], ["La", 0.2506, 0.9916, 0.7802], ["O", 0.1188, 0.5584, 0.8611], ["O", 0.2825, 0.3169, 0.6816], ["O", 0.0056, 0.993, 0.636], ["La", 0.6973, 0.5496, 0.8777], ["O", 0.4927, 0.9757, 0.6329], ["P", 0.734, 0.7959, 0.8364], ["P", 0.6161, 0.7354, 0.7312], ["La", 0.1961, 0.0325, 0.6729], ["O", 0.3377, 0.6746, 0.9626], ["O", 0.2932, 0.0302, 0.8895], ["La", 0.3446, 0.4841, 0.9335], ["O", 0.8347, 0.6436, 0.9649], ["O", 0.8398, 0.3808, 0.6736], ["O", 0.8674, 0.5653, 0.8459], ["O", 0.3483, 0.8303, 0.8423], ["O", 0.6626, 0.2988, 0.6349], ["O", 0.846, 0.808, 0.8592], ["O", 0.4243, 0.4283, 0.8854], ["La", 0.3691, 0.629, 0.8385], ["P", 0.3372, 0.1373, 0.8632], ["O", 0.1844, 0.9798, 0.7273], ["P", 0.534, 0.2639, 0.7898], ["P", 0.6354, 0.2836, 0.7273], ["O", 0.9737, 0.7281, 0.7374], ["O", 0.1398, 0.4513, 0.6861]]}, "structure_after_r2scan": {"lattice_angstrom": [[9.228, 5.328, 0.0], [-9.228, 5.328, 0.0], [0.0, 0.0, 45.778]], "sites_fractional": [["Si", 0.0036, 0.5052, 0.5963], ["Si", 0.1626, 0.8328, 0.5955], ["Si", 0.0013, 0.0006, 0.6012], ["Si", 0.1693, 0.3357, 0.601], ["Si", 0.337, 0.6748, 0.5993], ["Si", 0.3349, 0.1672, 0.6004], ["Si", 0.5042, 0.5016, 0.6001], ["Si", 0.6721, 0.8355, 0.5991], ["Si", 0.4989, 0.9942, 0.5975], ["Si", 0.6633, 0.3266, 0.5984], ["Si", 0.8335, 0.6661, 0.5968], ["Si", 0.8355, 0.1735, 0.5978], ["C", 0.1695, 0.6692, 0.5835], ["C", 0.3328, 0.9989, 0.5851], ["C", 0.1678, 0.1688, 0.5864], ["C", 0.3349, 0.5033, 0.5872], ["C", 0.503, 0.8324, 0.584], ["C", 0.5008, 0.3327, 0.5854], ["C", 0.6685, 0.6669, 0.5848], ["C", 0.8375, 0.0062, 0.5857], ["C", 0.6648, 0.1634, 0.5844], ["C", 0.831, 0.4961, 0.5846], ["C", 0.9975, 0.8342, 0.5837], ["C", 0.0045, 0.3377, 0.5853], ["Si", 0.1678, 0.6672, 0.543], ["Si", 0.3332, 0.0001, 0.5437], ["Si", 0.1668, 0.1673, 0.5448], ["Si", 0.3337, 0.5007, 0.5448], ["Si", 0.5008, 0.8328, 0.5435], ["Si", 0.5001, 0.3333, 0.5442], ["Si", 0.6671, 0.6668, 0.5438], ["Si", 0.8346, 0.0015, 0.5443], ["Si", 0.6661, 0.1657, 0.5434], ["Si", 0.8322, 0.4989, 0.5434], ["Si", 0.9992, 0.8342, 0.5432], ["Si", 0.0016, 0.3341, 0.5438], ["C", 0.1667, 0.5, 0.53], ["C", 0.3333, 0.8333, 0.53], ["C", 0.1667, 1.0, 0.53], ["C", 0.3333, 0.3333, 0.53], ["C", 0.5, 0.6667, 0.53], ["C", 0.5, 0.1667, 0.53], ["C", 0.6667, 0.5, 0.53], ["C", 0.8333, 0.8333, 0.53], ["C", 0.6667, 1.0, 0.53], ["C", 0.8333, 0.3333, 0.53], ["C", 0.0, 0.6667, 0.53], ["C", 0.0, 0.1667, 0.53], ["Si", 0.1667, 0.5, 0.4886], ["Si", 0.3333, 0.8333, 0.4886], ["Si", 0.1667, 1.0, 0.4886], ["Si", 0.3333, 0.3333, 0.4886], ["Si", 0.5, 0.6667, 0.4886], ["Si", 0.5, 0.1667, 0.4886], ["Si", 0.6667, 0.5, 0.4886], ["Si", 0.8333, 0.8333, 0.4886], ["Si", 0.6667, 1.0, 0.4886], ["Si", 0.8333, 0.3333, 0.4886], ["Si", 0.0, 0.6667, 0.4886], ["Si", 0.0, 0.1667, 0.4886], ["C", 0.1667, 0.6667, 0.4749], ["C", 0.3333, 0.0, 0.4749], ["C", 0.1667, 0.1667, 0.4749], ["C", 0.3333, 0.5, 0.4749], ["C", 0.5, 0.8333, 0.4749], ["C", 0.5, 0.3333, 0.4749], ["C", 0.6667, 0.6667, 0.4749], ["C", 0.8333, 0.0, 0.4749], ["C", 0.6667, 0.1667, 0.4749], ["C", 0.8333, 0.5, 0.4749], ["C", 0.0, 0.8333, 0.4749], ["C", 0.0, 0.3333, 0.4749], ["Si", 0.1667, 0.6667, 0.4336], ["Si", 0.3333, 0.0, 0.4336], ["Si", 0.1667, 0.1667, 0.4336], ["Si", 0.3333, 0.5, 0.4336], ["Si", 0.5, 0.8333, 0.4336], ["Si", 0.5, 0.3333, 0.4336], ["Si", 0.6667, 0.6667, 0.4336], ["Si", 0.8333, 0.0, 0.4336], ["Si", 0.6667, 0.1667, 0.4336], ["Si", 0.8333, 0.5, 0.4336], ["Si", 0.0, 0.8333, 0.4336], ["Si", 0.0, 0.3333, 0.4336], ["C", 1.0, 0.5, 0.42], ["C", 0.1667, 0.8333, 0.42], ["C", 0.0, 0.0, 0.42], ["C", 0.1667, 0.3333, 0.42], ["C", 0.3333, 0.6667, 0.42], ["C", 0.3333, 0.1667, 0.42], ["C", 0.5, 0.5, 0.42], ["C", 0.6667, 0.8333, 0.42], ["C", 0.5, 1.0, 0.42], ["C", 0.6667, 0.3333, 0.42], ["C", 0.8333, 0.6667, 0.42], ["C", 0.8333, 0.1667, 0.42], ["Si", 1.0, 0.5, 0.3786], ["Si", 0.1667, 0.8333, 0.3786], ["Si", 0.0, 0.0, 0.3786], ["Si", 0.1667, 0.3333, 0.3786], ["Si", 0.3333, 0.6667, 0.3786], ["Si", 0.3333, 0.1667, 0.3786], ["Si", 0.5, 0.5, 0.3786], ["Si", 0.6667, 0.8333, 0.3786], ["Si", 0.5, 1.0, 0.3786], ["Si", 0.6667, 0.3333, 0.3786], ["Si", 0.8333, 0.6667, 0.3786], ["Si", 0.8333, 0.1667, 0.3786], ["C", 0.1667, 0.6667, 0.3648], ["C", 0.3333, 0.0, 0.3648], ["C", 0.1667, 0.1667, 0.3648], ["C", 0.3333, 0.5, 0.3648], ["C", 0.5, 0.8333, 0.3648], ["C", 0.5, 0.3333, 0.3648], ["C", 0.6667, 0.6667, 0.3648], ["C", 0.8333, 0.0, 0.3648], ["C", 0.6667, 0.1667, 0.3648], ["C", 0.8333, 0.5, 0.3648], ["C", 0.0, 0.8333, 0.3648], ["C", 0.0, 0.3333, 0.3648], ["H", 0.1667, 0.6667, 0.3415], ["H", 0.3333, 0.0, 0.3415], ["H", 0.1667, 0.1667, 0.3415], ["H", 0.3333, 0.5, 0.3415], ["H", 0.5, 0.8333, 0.3415], ["H", 0.5, 0.3333, 0.3415], ["H", 0.6667, 0.6667, 0.3415], ["H", 0.8333, 0.0, 0.3415], ["H", 0.6667, 0.1667, 0.3415], ["H", 0.8333, 0.5, 0.3415], ["H", 0.0, 0.8333, 0.3415], ["H", 0.0, 0.3333, 0.3415], ["Si", 0.9961, 0.4995, 0.0002], ["Si", 0.1685, 0.8352, 0.9982], ["Si", 0.9983, 0.0044, 0.0007], ["Si", 0.1652, 0.3331, 0.999], ["Si", 0.3348, 0.6663, 0.9979], ["Si", 0.3289, 0.1652, 0.997], ["Si", 0.5008, 0.499, 0.9999], ["Si", 0.6684, 0.8339, 0.9978], ["Si", 0.5009, 0.0041, 0.9992], ["Si", 0.6668, 0.3354, 0.0014], ["Si", 0.8332, 0.6659, 0.0011], ["Si", 0.8315, 0.1675, 0.9987], ["C", 0.1653, 0.6651, 0.0124], ["C", 0.3305, 0.999, 0.0137], ["C", 0.165, 0.1667, 0.0145], ["C", 0.3323, 0.4992, 0.0136], ["C", 0.5002, 0.8329, 0.0126], ["C", 0.4964, 0.3284, 0.0135], ["C", 0.667, 0.6675, 0.0134], ["C", 0.8282, 0.9994, 0.0138], ["C", 0.6649, 0.1681, 0.0141], ["C", 0.8321, 0.5003, 0.0154], ["C", 0.9993, 0.8333, 0.0131], ["C", 0.997, 0.3335, 0.0134], ["Si", 0.167, 0.6668, 0.0541], ["Si", 0.3333, 0.0008, 0.0545], ["Si", 0.1677, 0.1675, 0.0548], ["Si", 0.3334, 0.5004, 0.0544], ["Si", 0.5007, 0.8337, 0.0541], ["Si", 0.499, 0.332, 0.0546], ["Si", 0.6672, 0.6677, 0.0546], ["Si", 0.8324, 0.0, 0.0546], ["Si", 0.6669, 0.1671, 0.0549], ["Si", 0.8336, 0.5003, 0.0557], ["Si", 0.0006, 0.8337, 0.0545], ["Si", 0.0001, 0.3337, 0.0546], ["C", 0.1667, 0.5, 0.0686], ["C", 0.3333, 0.8333, 0.0686], ["C", 0.1667, 1.0, 0.0686], ["C", 0.3333, 0.3333, 0.0686], ["C", 0.5, 0.6667, 0.0686], ["C", 0.5, 0.1667, 0.0686], ["C", 0.6667, 0.5, 0.0686], ["C", 0.8333, 0.8333, 0.0686], ["C", 0.6667, 1.0, 0.0686], ["C", 0.8333, 0.3333, 0.0686], ["C", 0.0, 0.6667, 0.0686], ["C", 0.0, 0.1667, 0.0686], ["Si", 0.1667, 0.5, 0.11], ["Si", 0.3333, 0.8333, 0.11], ["Si", 0.1667, 1.0, 0.11], ["Si", 0.3333, 0.3333, 0.11], ["Si", 0.5, 0.6667, 0.11], ["Si", 0.5, 0.1667, 0.11], ["Si", 0.6667, 0.5, 0.11], ["Si", 0.8333, 0.8333, 0.11], ["Si", 0.6667, 1.0, 0.11], ["Si", 0.8333, 0.3333, 0.11], ["Si", 0.0, 0.6667, 0.11], ["Si", 0.0, 0.1667, 0.11], ["C", 0.1667, 0.6667, 0.1238], ["C", 0.3333, 0.0, 0.1238], ["C", 0.1667, 0.1667, 0.1238], ["C", 0.3333, 0.5, 0.1238], ["C", 0.5, 0.8333, 0.1238], ["C", 0.5, 0.3333, 0.1238], ["C", 0.6667, 0.6667, 0.1238], ["C", 0.8333, 0.0, 0.1238], ["C", 0.6667, 0.1667, 0.1238], ["C", 0.8333, 0.5, 0.1238], ["C", 0.0, 0.8333, 0.1238], ["C", 0.0, 0.3333, 0.1238], ["Si", 0.1667, 0.6667, 0.165], ["Si", 0.3333, 0.0, 0.165], ["Si", 0.1667, 0.1667, 0.165], ["Si", 0.3333, 0.5, 0.165], ["Si", 0.5, 0.8333, 0.165], ["Si", 0.5, 0.3333, 0.165], ["Si", 0.6667, 0.6667, 0.165], ["Si", 0.8333, 0.0, 0.165], ["Si", 0.6667, 0.1667, 0.165], ["Si", 0.8333, 0.5, 0.165], ["Si", 0.0, 0.8333, 0.165], ["Si", 0.0, 0.3333, 0.165], ["C", 1.0, 0.5, 0.1786], ["C", 0.1667, 0.8333, 0.1786], ["C", 0.0, 0.0, 0.1786], ["C", 0.1667, 0.3333, 0.1786], ["C", 0.3333, 0.6667, 0.1786], ["C", 0.3333, 0.1667, 0.1786], ["C", 0.5, 0.5, 0.1786], ["C", 0.6667, 0.8333, 0.1786], ["C", 0.5, 1.0, 0.1786], ["C", 0.6667, 0.3333, 0.1786], ["C", 0.8333, 0.6667, 0.1786], ["C", 0.8333, 0.1667, 0.1786], ["Si", 1.0, 0.5, 0.22], ["Si", 0.1667, 0.8333, 0.22], ["Si", 0.0, 0.0, 0.22], ["Si", 0.1667, 0.3333, 0.22], ["Si", 0.3333, 0.6667, 0.22], ["Si", 0.3333, 0.1667, 0.22], ["Si", 0.5, 0.5, 0.22], ["Si", 0.6667, 0.8333, 0.22], ["Si", 0.5, 1.0, 0.22], ["Si", 0.6667, 0.3333, 0.22], ["Si", 0.8333, 0.6667, 0.22], ["Si", 0.8333, 0.1667, 0.22], ["C", 0.1667, 0.6667, 0.2338], ["C", 0.3333, 0.0, 0.2338], ["C", 0.1667, 0.1667, 0.2338], ["C", 0.3333, 0.5, 0.2338], ["C", 0.5, 0.8333, 0.2338], ["C", 0.5, 0.3333, 0.2338], ["C", 0.6667, 0.6667, 0.2338], ["C", 0.8333, 0.0, 0.2338], ["C", 0.6667, 0.1667, 0.2338], ["C", 0.8333, 0.5, 0.2338], ["C", 0.0, 0.8333, 0.2338], ["C", 0.0, 0.3333, 0.2338], ["H", 0.1667, 0.6667, 0.2572], ["H", 0.3333, 0.0, 0.2572], ["H", 0.1667, 0.1667, 0.2572], ["H", 0.3333, 0.5, 0.2572], ["H", 0.5, 0.8333, 0.2572], ["H", 0.5, 0.3333, 0.2572], ["H", 0.6667, 0.6667, 0.2572], ["H", 0.8333, 0.0, 0.2572], ["H", 0.6667, 0.1667, 0.2572], ["H", 0.8333, 0.5, 0.2572], ["H", 0.0, 0.8333, 0.2572], ["H", 0.0, 0.3333, 0.2572], ["O", 0.8114, 0.4928, 0.9191], ["O", 0.8201, 0.8311, 0.8119], ["O", 0.669, 0.3613, 0.7999], ["La", 0.9856, 0.5017, 0.7142], ["P", 0.3699, 0.6832, 0.7621], ["P", 0.0002, 0.6685, 0.6455], ["O", 0.5149, 0.8259, 0.6755], ["O", 0.7793, 0.2604, 0.7271], ["La", 0.8337, 0.6145, 0.7824], ["La", 0.0905, 0.7481, 0.8504], ["P", 0.7512, 0.2519, 0.6559], ["O", 0.4422, 0.6869, 0.7903], ["O", 0.5072, 0.4923, 0.9656], ["O", 0.4823, 0.1938, 0.8623], ["O", 0.3245, 0.7937, 0.7581], ["O", 0.239, 0.0141, 0.8369], ["O", 0.6908, 0.364, 0.9652], ["O", 0.0123, 0.5406, 0.6322], ["O", 0.6468, 0.8238, 0.8511], ["P", 0.4152, 0.8478, 0.6564], ["P", 0.1568, 0.5681, 0.8966], ["O", 0.5545, 0.2007, 0.7549], ["O", 0.7055, 0.9117, 0.7304], ["La", 0.8414, 0.02, 0.7768], ["La", 0.9342, 0.3243, 0.8381], ["La", 0.5498, 0.4522, 0.6797], ["O", 0.8427, 0.2135, 0.6333], ["O", 0.6748, 0.8246, 0.962], ["O", 0.9609, 0.9037, 0.7039], ["O", 0.8204, 0.17, 0.9642], ["O", 0.4982, 0.0084, 0.9646], ["O", 0.1569, 0.4918, 0.8084], ["P", 0.2377, 0.2547, 0.8739], ["P", 0.6857, 0.8231, 0.9266], ["La", 0.1016, 0.9691, 0.9316], ["O", 0.1638, 0.3444, 0.6369], ["O", 0.6491, 0.6854, 0.7028], ["O", 0.726, 0.4577, 0.7342], ["P", 0.1542, 0.3256, 0.6719], ["La", 0.5869, 0.0164, 0.8472], ["O", 0.1564, 0.1974, 0.9037], ["O", 0.989, 0.0097, 0.9663], ["O", 0.1716, 0.8368, 0.9629], ["O", 0.8566, 0.6574, 0.6336], ["O", 0.4635, 0.6817, 0.7354], ["O", 0.7889, 0.199, 0.8771], ["O", 0.507, 0.0839, 0.8023], ["O", 0.8465, 0.9088, 0.918], ["O", 0.1438, 0.27, 0.8512], ["P", 0.0309, 0.8798, 0.7308], ["O", 0.9622, 0.4987, 0.9639], ["O", 0.5505, 0.2546, 0.7031], ["O", 0.3116, 0.8792, 0.6723], ["O", 0.6196, 0.9161, 0.9162], ["O", 0.0258, 0.1781, 0.6793], ["O", 0.6238, 0.5958, 0.8339], ["La", 0.7829, 0.9575, 0.6757], ["O", 0.1234, 0.6874, 0.9052], ["O", 0.0814, 0.4271, 0.9133], ["O", 0.6898, 0.7041, 0.7583], ["O", 0.3064, 0.1512, 0.9624], ["P", 0.097, 0.4393, 0.7779], ["O", 0.6053, 0.669, 0.9161], ["O", 0.0042, 0.9386, 0.7599], ["La", 0.893, 0.1713, 0.9186], ["O", 0.6851, 0.8377, 0.6334], ["O", 0.3349, 0.7086, 0.6348], ["O", 0.1567, 0.3298, 0.9644], ["P", 0.8246, 0.499, 0.9513], ["O", 0.9873, 0.4846, 0.7691], ["O", 0.3925, 0.2279, 0.7893], ["O", 0.0087, 0.6818, 0.6775], ["O", 0.3387, 0.1603, 0.6351], ["O", 0.0361, 0.2778, 0.7744], ["La", 0.374, 0.8545, 0.9292], ["O", 0.7829, 0.1044, 0.8154], ["O", 0.3239, 0.6341, 0.9003], ["O", 0.2311, 0.5237, 0.7556], ["O", 0.064, 0.7593, 0.8025], ["O", 0.5193, 0.5022, 0.6346], ["O", 0.128, 0.8094, 0.6316], ["O", 0.6764, 0.1191, 0.6738], ["La", 0.2491, 0.9548, 0.7808], ["O", 0.1301, 0.5391, 0.8637], ["O", 0.2918, 0.321, 0.6813], ["O", 0.0031, 0.99, 0.6361], ["La", 0.6825, 0.4701, 0.8706], ["O", 0.4956, 0.9759, 0.633], ["P", 0.7392, 0.759, 0.8401], ["P", 0.6353, 0.7462, 0.7319], ["La", 0.1961, 0.0314, 0.6732], ["O", 0.3386, 0.6658, 0.9626], ["O", 0.2711, 0.997, 0.8904], ["La", 0.3447, 0.4601, 0.9322], ["O", 0.8344, 0.6408, 0.9645], ["O", 0.8384, 0.3899, 0.6727], ["O", 0.8693, 0.5086, 0.8453], ["O", 0.359, 0.8088, 0.8467], ["O", 0.6591, 0.2978, 0.6348], ["O", 0.844, 0.7526, 0.8626], ["O", 0.3803, 0.4, 0.8793], ["La", 0.3793, 0.6131, 0.8411], ["P", 0.3165, 0.1031, 0.8639], ["O", 0.1969, 0.9671, 0.7263], ["P", 0.5342, 0.2285, 0.789], ["P", 0.6561, 0.2927, 0.7287], ["O", 0.9832, 0.7197, 0.737], ["O", 0.1446, 0.4501, 0.6853]]}, "definitions": "The barrier for holes is the channel's valence edge less the insulator's, and that for electrons is the insulator's conduction edge less the channel's. By our own rule, the glass's valence edge passes over one filled level for every 20 anions, which in oxides usually puts it 0.2 to 0.7 eV under the highest, and with nitrogen can put it further. Its conduction edge passes over up to as many empty levels that are spread over fewer than ten atoms.", "run_times": ["r²SCAN and HSE06 on the channel's crystal (8 atoms): 8 s on 16 vCPUs (Intel Xeon).", "melt, quench and vibrations of the glass with PET-MAD, 6 runs (102 atoms): 2,076 to 2,611 s each on 4 vCPUs (AMD EPYC).", "r²SCAN relaxation of the glass in the DFT code, 6 runs (102 atoms): 250 to 768 s each on 16 vCPUs (AMD EPYC, Intel Xeon).", "levels of the glass in the DFT code, once with HSE06 and twice with dielectric-dependent PBE0, 6 runs (102 atoms): 249 to 305 s each on 16 vCPUs (AMD EPYC).", "melt and quench of the insulator on the channel with PET-MAD, 10 runs (276 atoms): 1,355 to 2,078 s each on 16 vCPUs (AMD EPYC).", "r²SCAN relaxation of the stack in the DFT code, 10 runs (372 atoms): 256 to 1,063 s each on 16 vCPUs (AMD EPYC, Intel Xeon)."]}